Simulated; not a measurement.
{"formula": "BaNi2In3", "space_group": "Cmcm", "property": "orbital make-up of the electronic states", "method": {"name": "r²SCAN, with Löwdin's projections of the states", "program": "our DFT code", "known_error": "In our tests on 61 crystals, our DFT code and VASP agreed within 0.05 eV on a centre and 1 point on a share nine times in ten, but another choice of orbitals often changes a share by 10 to 60% of itself, and typically moves a centre by 0.1 eV, or by 0.3 for an early metal's d and 0.7 for a metal's p."}, "notes": ["Our DFT code projects the states on free atoms' orbitals, made orthogonal by Löwdin's method, and our own script averages over energy, so counts and shares are approximate.", "A shell's centre is the mean energy of the middle 80% of its filled states, over all its element's atoms, and its marks are the means around their 10% and 90% points. Its count includes its share of the bonds, so a formally empty shell has one too.", "Energies are from the Fermi level, and states are counted down to −12 eV, or −17 for Ba 5p, In 5s and In 5p. A shell may have gaps between its marks, so its centre is a mean and needn't be a level. Weight in a distant band can pull a mark far out, and the centre too.", "Densities of states are of both spins, and are converged to about 5%, except beside narrow peaks and in dips. Those at the Fermi level are averaged over about 0.1 eV, so beside a steep edge they take in its tail.", "The rest of the states lies in shells that aren't named, such as most elements' outer s, or in no orbital, as between the atoms. Most metals' empty p shells aren't projected on, so their neighbours' counts and shares take in part of that weight.", "The empty d shell of Ba is projected on for the shares, and not for the counts.", "The d shell of Ba is wide enough to take in part of the neighbours' states, so its weight at the Fermi level can be too high.", "These states are calculated without spin–orbit coupling, which would split Ba 5p and In 5p."], "structure": {"cell": {"a": 11.435, "b": 8.33, "c": 5.544}, "sites": [["Ba", "4c", 0, 0.1487, 0.25], ["Ni", "8e", 0.3064, 0, 0], ["In", "4c", 0, 0.5658, 0.25], ["In", "8g", 0.2014, 0.7823, 0.25]], "relaxed_in": "r²SCAN", "starting_structure": "a calculated one from the Alexandria database"}, "values": {"filled_shells": {"Ba 5p": {"electrons_per_atom": 5.9, "centre_eV": -14.0, "lower_mark_eV": -14.5, "upper_mark_eV": -13.4}, "Ni 3d": {"electrons_per_atom": 8.9, "centre_eV": -1.58, "lower_mark_eV": -2.6, "upper_mark_eV": -0.8}, "In 5s": {"electrons_per_atom": 1.2, "centre_eV": -5.91, "lower_mark_eV": -8.4, "upper_mark_eV": -2.4}, "In 5p": {"electrons_per_atom": 2.5, "centre_eV": -2.84, "lower_mark_eV": -7.4, "upper_mark_eV": -0.5}}, "states_at_the_fermi_level_per_eV_per_atom": 0.61, "mean_states_per_eV_per_atom_in_ranges_from_the_fermi_level": {"−1.5 to 0 eV": 1.25, "−0.3 to 0 eV": 0.63, "0 to 0.3 eV": 0.53, "0 to 1.5 eV": 0.37}, "shares_at_the_fermi_level_percent": {"Ni 3d": 41, "In 5p": 34, "Ba 5d": 18, "In 5s": 2, "the rest": 5}, "states_at_the_fermi_level_per_eV_per_atom_of_its_element": {"Ba 5d": 0.67, "Ni 3d": 0.75, "In 5s": 0.029, "In 5p": 0.41}}, "ground_state": {"method": "r²SCAN", "program": "our DFT code", "energy_above_hull_meV_per_atom": 72, "magnetic_order": "none"}, "notes_on_the_results": {"notes": ["Within 1.5 eV of the Fermi level the density of states, per eV and atom and averaged over about 0.1 eV, is highest (2.89) at the lower end of that range. Within 1.5 eV of the Fermi level it is lowest (0.17) at +1.30 eV."]}, "run_times": {"this_property": ["Our DFT code, r²SCAN single point with density of states, 2 runs (12 atoms, 252 k-points, 1,200-point k-mesh for the density of states): 38 to 69 s each on 16 vCPUs.", "Of these, the runs added for the analysis of the shells (methods run: r²SCAN) used 18 vCPU-minutes.", "Of these, the runs added for the analysis of the Fermi level (methods run: r²SCAN) used 10 vCPU-minutes.", "A calculation may also rest on runs that weren't added for it."]}}